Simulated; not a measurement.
{"formula": "Ag3Zn", "space_group": "P6_3/mmc", "property": "Bader charges", "method": {"name": "r²SCAN, with Bader's analysis of the density", "program": "our DFT code", "known_error": "In our tests on over 100 crystals, our DFT code's and VASP's mean charges of an element differed by 0.01 e in the median, and by about 0.3 e at most, in perchlorates, where our DFT code's match a calculation with all the electrons."}, "notes": ["A Bader charge is not an oxidation state: in a salt it's usually smaller, and in an alloy it also counts how the atoms share the space.", "Our own script averages the atoms' charges, and gives any maximum of the density on a bond between two like atoms of a non-metal or metalloid to those atoms.", "Electrons between the atoms, as in an electride, count as an atom's unless the density has a maximum there."], "values": {"mean_charges_e": {"Ag": -0.11, "Zn": 0.33}, "mean_basin_volumes_Å3": {"Ag": 17.4, "Zn": 13.7}}, "structure": {"cell": {"a": 5.723, "c": 4.64}, "sites": [["Ag", "6h", 0.8313, 0.6626, 0.25], ["Zn", "2c", "1/3", "2/3", 0.25]], "relaxed_in": "r²SCAN", "starting_structure": "a calculated one from the Materials Project"}, "ground_state": {"method": "r²SCAN", "program": "our DFT code", "energy_above_hull_meV_per_atom": 17, "magnetic_order": "none"}, "run_times": {"this_property": ["Our DFT code, r²SCAN single point with Bader charges (8 atoms, 891 k-points): 18 s on 4 vCPUs (AMD EPYC)."]}}